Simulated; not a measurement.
{"formula": "LiCa3SbO6", "space_group": "R-3c", "property": "orbital make-up of the electronic states", "method": {"name": "r²SCAN, with Löwdin's projections of the states", "program": "our DFT code", "known_error": "In our tests on 61 crystals, our DFT code and VASP agreed within 0.05 eV on a centre and 1 point on a share nine times in ten, but another choice of orbitals often changes a share by 10 to 60% of itself, and typically moves a centre by 0.1 eV, or by 0.3 for an early metal's d and 0.7 for a metal's p."}, "notes": ["Our DFT code projects the states on free atoms' orbitals, made orthogonal by Löwdin's method, and our own script averages over energy, so counts and shares are approximate.", "A shell's centre is the mean energy of the middle 80% of its filled states, over all its element's atoms, and its marks are the means around their 10% and 90% points. Its count includes its share of the bonds, so a formally empty shell has one too.", "What a shell has below the lowest energy that is counted, as in the 2s bands of N, O and F, is left out, so its count can be short.", "Energies are from the valence-band top, and states are counted down to −12 eV, or −17 for Sb 5s. A shell may have gaps between its marks, so its centre is a mean and needn't be a level. Weight in a distant band can pull a mark far out, and the centre too.", "The shares of the highest filled and the lowest empty state are means over any states that are degenerate with them. Those within 0.3 eV can differ, since a flatter band nearby can outweigh that state.", "The empty d shell of Ca is projected on for the shares, and not for the counts.", "The d shell of Ca is wide enough to take in part of the neighbours' states, so its weight in the filled states can be too high.", "These states are calculated without spin–orbit coupling, which would split Sb 5p.", "The remaining notes are on the crystal's structure and ground state.", "The gap in r²SCAN is typically 20 to 30% too narrow, by our tests."], "caution": "Some of these results are doubtful; see the notes after them.", "structure": {"cell": {"a": 9.388, "c": 10.825}, "sites": [["Li", "6a", 0, 0, 0.25], ["Ca", "18e", 0.3455, 0, 0.25], ["Sb", "6b", 0, 0, 0], ["O", "36f", 0.0335, 0.1865, 0.3945]], "relaxed_in": "r²SCAN", "starting_structure": "a calculated one from the Materials Cloud three-dimensional crystals database, as copied in the data set Massive Atomic Diversity"}, "values": {"filled_shells": {"Sb 5s": {"electrons_per_atom": 0.6, "centre_eV": -7.04, "lower_mark_eV": -7.2, "upper_mark_eV": -6.9}, "Sb 5p": {"electrons_per_atom": 1.1, "centre_eV": -3.92, "lower_mark_eV": -4.1, "upper_mark_eV": -3.5}, "O 2p": {"electrons_per_atom": 5.3, "centre_eV": -1.63, "lower_mark_eV": -4.0, "upper_mark_eV": -0.3}}, "shares_within_0.3_eV_of_the_valence_band_top_percent": {"O 2p": 96, "Ca 3d": 2, "the rest": 1}, "shares_within_0.3_eV_of_the_conduction_band_bottom_percent": {"Sb 5s": 17, "O 2p": 15, "Ca 3d": 8, "the rest": 60}, "shares_of_the_highest_filled_state_percent": {"O 2p": 98, "Ca 3d": 1, "the rest": 1}, "shares_of_the_lowest_empty_state_percent": {"Sb 5s": 16, "O 2p": 12, "Ca 3d": 7, "the rest": 66}}, "ground_state": {"method": "r²SCAN", "program": "our DFT code", "energy_above_hull_meV_per_atom": 0, "magnetic_order": "none"}, "notes_on_the_results": {"notes": ["The rest of the states lies in shells that aren't named, such as most elements' outer s, or in no orbital, as between the atoms. At the conduction-band bottom it is so large that the named shells are a poor description. Most metals' empty p shells aren't projected on, so their neighbours' counts and shares take in part of that weight."]}, "run_times": {"this_property": ["Our DFT code, r²SCAN single point with density of states, 2 runs (22 atoms, 4×4×4 k-mesh, 9×9×9 k-mesh for the density of states): 25 to 29 s each on 16 vCPUs (Intel Xeon).", "Of these, the runs added for the analysis of the shells used 7.7 vCPU-minutes.", "Of these, the runs added for the analysis of the band edges used 6.7 vCPU-minutes."]}}